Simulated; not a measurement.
{"formula": "C4H2CdN2O2", "space_group": "C2/c", "property": "band gap", "method": {"name": "HSE06, without phonons or spin–orbit coupling, but for the values that name the coupling", "program": "dft", "known_error": "In our tests on 150 semiconductors to which it gave 1 to 4 eV, HSE06 missed the measured gap by 0.3 eV on average, and was up to about 1 eV too narrow in ionic ones."}, "notes": ["HSE06's band edges were sought on its k-mesh, at points where the ground state's bands lie at or near their edges, and where its own levels pointed to a narrower gap. So a place that symmetry doesn't fix is usually taken from those bands, and is only rough.", "Coordinates of k are in the reciprocal axes of the conventional cell."], "structure": {"cell": {"a": 12.171, "b": 10.191, "c": 7.573, "beta": 104.77}, "sites": [["Cd", "8f", 0.1336, 0.099, 0.4303], ["C", "8f", 0.0996, 0.1894, 0.9935], ["C", "8f", 0.1089, 0.3285, 0.9888], ["C", "8f", 0.1407, 0.3851, 0.8476], ["C", "8f", 0.1587, 0.3044, 0.7036], ["O", "8f", 0.0673, 0.1276, 0.1222], ["O", "8f", 0.179, 0.3512, 0.5568], ["N", "8f", 0.1227, 0.1176, 0.8606], ["N", "8f", 0.1504, 0.1737, 0.717], ["H", "8f", 0.0903, 0.3859, 0.0981], ["H", "8f", 0.1495, 0.4905, 0.8404]], "relaxed_in": "r²SCAN+rVV10", "starting_structure": "a measured one from the Crystallography Open Database"}, "values": {"band_gap_eV": 3.12, "gap_type": "indirect, but nearly direct", "valence_top_at": "near k = (0.47, 0, −0.41)", "conduction_bottom_at": "zone-boundary point k = (1, 0, 0)", "least_direct_gap_eV": 3.14, "least_direct_gap_at": "near k = (0.44, 0, −0.47)", "band_gap_with_spin_orbit_eV": 3.12}, "ground_state": {"method": "r²SCAN+rVV10", "program": "dft", "energy_above_hull_meV_per_atom": 250, "band_gap_eV": 2.24, "magnetic_order": "none"}, "notes_on_the_results": {"notes": ["Spin–orbit coupling doesn't change the gap in r²SCAN on this structure, and so is taken not to change HSE06's."]}, "run_times": {"this_property": ["HSE06 single point with band energies (44 atoms, 3×3×3 k-mesh, bands at 7 k-points): 44 s on 16 vCPUs (AMD EPYC).", "r²SCAN single point (44 atoms, 24 k-points): 17 s on 4 vCPUs (AMD EPYC).", "r²SCAN single point (44 atoms, 105 k-points): 17 s on 16 vCPUs (AMD EPYC).", "r²SCAN single point with band energies, 3 runs (44 atoms, 24 k-points): from 10 s (bands at 15 k-points) to 20 s (bands at 69 k-points) on 16 vCPUs (AMD EPYC), summing to 43 s.", "r²SCAN+SOC single point with band energies (44 atoms, 24 k-points, with a search for the band edges over many further k-points): 26 s on 16 vCPUs (AMD EPYC).", "Together these used 36 vCPU-minutes.", "Of these, the runs added for a study of the band edges with spin–orbit coupling (methods run: r²SCAN, r²SCAN+SOC) used 24 vCPU-minutes.", "A calculation may also rest on runs that weren't added for it."]}}